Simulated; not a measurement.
{"formula": "KLiZnP2O7", "space_group": "Pmc2_1", "property": "band gap under pressure", "method": {"name": "r²SCAN, from cells of slightly less and more volume with the shape and atoms relaxed, at 0 K", "program": "dft", "known_error": "In our tests of r²SCAN on nine mostly stiff crystals without moments, the gap's dE/d ln V was on average 1.0 eV from the measured one and its dE/dP 7 meV per GPa, though a soft crystal's error per GPa can be many times that."}, "notes": ["The remaining notes are on the crystal's structure and ground state.", "The gap in r²SCAN is typically 20 to 30% too narrow, by our tests."], "caution": "Some of these results are doubtful; see the notes after them.", "values": {"gap_slope_with_pressure_meV_per_GPa": 56.3, "gap_slope_with_log_volume_eV": -2.46, "least_direct_gap_slope_with_log_volume_eV": -3.03, "hydrostatic_bulk_modulus_GPa": 43.6}, "structure": {"cell": {"a": 12.424, "b": 5.054, "c": 10.24}, "sites": [["K", "2a", 0, 0.0097, 0], ["K", "2b", 0.5, 0.5075, 0.2757], ["Li", "4c", 0.2509, 0.4632, 0.9868], ["Zn", "4c", 0.2493, 0.0387, 0.2835], ["P", "4c", 0.1174, 0.4733, 0.7304], ["P", "4c", 0.3825, 0.0307, 0.5359], ["O", "2a", 0, 0.4493, 0.2879], ["O", "2b", 0.5, 0.0592, 0.9835], ["O", "4c", 0.1245, 0.172, 0.7423], ["O", "4c", 0.1265, 0.4252, 0.0934], ["O", "4c", 0.1951, 0.391, 0.3256], ["O", "4c", 0.3057, 0.1173, 0.9443], ["O", "4c", 0.3747, 0.078, 0.1749], ["O", "4c", 0.3735, 0.3259, 0.5269]], "relaxed_in": "r²SCAN", "starting_structure": "a calculated one from the Materials Project"}, "ground_state": {"method": "r²SCAN", "program": "dft", "energy_above_hull_meV_per_atom": 0, "band_gap_eV": 5.11, "magnetic_order": "none"}, "notes_on_the_results": {"notes": ["With 2% less and more volume (steps of 0.02 in ln V), and the shape and atoms relaxed, the pressure changes by +0.90 and −0.85 GPa, which is a bulk modulus of 43.6 GPa. Each 1% of volume changes a by 0.17%, b by 0.42% and c by 0.41%.", "The r²SCAN gap changes by +49 meV when squeezed and by −49 meV when stretched, so dE/d ln V is −2.46 eV and dE/dP is 56.3 meV per GPa.", "The least direct gap changes by +62 meV when squeezed and by −60 meV when stretched, so its dE/d ln V is −3.03 eV and its dE/dP is 69.5 meV per GPa.", "Its elastic constants didn't settle whether the structure is mechanically stable, and these results are for it with its symmetry kept."]}, "run_times": {"this_property": ["r²SCAN relaxation in a fixed cell, 8 runs (48 atoms, 72 k-points): from 41 s (2 steps) to 3.0 min (9 steps) on 16 vCPUs, summing to 12 min.", "r²SCAN single point with band energies, 3 runs (48 atoms, 16 k-points, bands at 32 k-points): 24 to 31 s each on 16 vCPUs (AMD EPYC), summing to 83 s.", "Together these used 3.5 vCPU-hours."]}}